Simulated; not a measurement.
{"formula": "La6RuGa2", "space_group": "P-62m", "property": "plasma frequency and Fermi velocity", "method": {"name": "r²SCAN", "program": "The DFT code and BoltzTraP2 26.3.1", "known_error": "In our tests on 28 metals, its plasma frequencies missed the measured ones by 13% in the median and were mostly too high, most of all in the magnets Fe and FeSn, at 1.7 and 2.6 times the measured."}, "notes": ["BoltzTraP2 interpolated the bands from 209 irreducible k-points. The sums over the Fermi surface are at 300 K, without spin–orbit coupling. The plasma frequency is Drude's, unscreened. All electrons are taken to have one mean free path λ, which isn't calculated. Correlations that make electrons heavier are left out."], "structure": {"cell": {"a": 8.139, "c": 4.568}, "sites": [["La", "3f", 0.4154, 0, 0], ["La", "3g", 0.76, 0, 0.5], ["Ru", "1a", 0, 0, 0], ["Ga", "2d", "1/3", "2/3", 0.5]], "relaxed_in": "r²SCAN", "starting_structure": "a calculated one from the Alexandria database"}, "values": {"plasma_frequency_eV": 2.3, "rms_fermi_velocity_1e5_m_per_s": 2.45, "resistivity_times_mean_free_path_1e-16_ohm_m2": 25.0, "lowest_plasma_frequency_eV": 2.24, "highest_plasma_frequency_eV": 2.42, "resistivity_times_mean_free_path_along_best_axis_1e-16_ohm_m2": 23.0, "resistivity_times_mean_free_path_along_worst_axis_1e-16_ohm_m2": 26.1}, "ground_state": {"method": "r²SCAN", "program": "dft", "energy_above_hull_meV_per_atom": 37, "magnetic_order": "none"}, "notes_on_the_results": {"notes": ["The plasma frequency is 2.24 eV in the ab plane and 2.42 along c, with a root mean square of 2.30. On their own k-mesh, these sums have 0.98 states per eV and atom at the Fermi level.", "The resistivity times λ is 26.1 × 10⁻¹⁶ Ω m² in the ab plane and 23.0 along c, with a harmonic mean of 25.0."]}, "run_times": {"this_property": ["r²SCAN single point with band energies (9 atoms, 225 k-points, bands at 42 k-points): 25 s on 4 vCPUs (AMD EPYC).", "r²SCAN single point with band energies, 4 runs (9 atoms, 225 k-points): from 15 s (bands at 80 k-points) to 35 s (bands at 320 k-points) on 16 vCPUs (AMD EPYC), summing to 1.9 min.", "BoltzTraP2, band interpolation and Boltzmann transport, 3 runs (9 atoms, 9 bands): from 3 s (42 irreducible k-points) to 4 s (209 irreducible k-points) on 4 vCPUs (AMD EPYC), summing to 10 s.", "Together these used 32 vCPU-minutes."]}}